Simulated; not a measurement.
{"formula": "MnBO3", "space_group": "P-1", "property": "band gap and magnetic moments under pressure", "method": {"name": "r²SCAN+U (U = 1.7 eV on Mn), from cells of slightly less and more volume with the shape and atoms relaxed, at 0 K", "program": "dft", "known_error": "In our tests of r²SCAN on nine mostly stiff crystals without moments, the gap's dE/d ln V was on average 1.0 eV from the measured one and its dE/dP 7 meV per GPa, though a soft crystal's error per GPa can be many times that, and those tests say nothing of a magnet's slopes."}, "notes": ["The remaining notes are on the crystal's structure and ground state.", "In our tests on oxides, the gap in r²SCAN with a U missed measured ones by 0.5 eV on average, and was about as often too wide as too narrow.", "r²SCAN+U can choose the wrong magnetic order, or give one to a crystal that really has none."], "caution": "The crystal's structure or ground state is in some doubt; see the notes after the results.", "values": {"gap_slope_with_pressure_meV_per_GPa": -9.5, "gap_slope_with_log_volume_eV": 1.48, "least_direct_gap_slope_with_log_volume_eV": 2.75, "log_moment_slope_with_log_volume": 0.21, "hydrostatic_bulk_modulus_GPa": 155}, "structure": {"cell": {"a": 4.66, "b": 5.521, "c": 7.346, "alpha": 75.28, "beta": 87.58, "gamma": 88.36}, "sites": [["Mn", "1a", 0, 0, 0], ["Mn", "1b", 0, 0, 0.5], ["Mn", "1e", 0.5, 0.5, 0], ["Mn", "1h", 0.5, 0.5, 0.5], ["B", "2i", 0.0133, 0.5067, 0.2612], ["B", "2i", 0.4838, -0.0002, 0.7575], ["O", "2i", 0.151, 0.6477, 0.1004], ["O", "2i", 0.1717, 0.3661, 0.4055], ["O", "2i", 0.1894, 0.0038, 0.7641], ["O", "2i", 0.2819, 0.5034, 0.7297], ["O", "2i", 0.364, 0.1639, 0.1055], ["O", "2i", 0.3691, 0.8413, 0.3904]], "relaxed_in": "r²SCAN+U (U = 1.7 eV on Mn)", "starting_structure": "a calculated one from the Materials Project"}, "ground_state": {"method": "r²SCAN+U", "program": "dft", "energy_above_hull_meV_per_atom": 12, "band_gap_eV": 0.36, "magnetic_order": "ferromagnetic"}, "notes_on_the_results": {"notes": ["With 1% less and more volume (steps of 0.01 in ln V), and the shape and atoms relaxed, in the same magnetic order, the pressure changes by +1.60 and −1.51 GPa, which is a bulk modulus of 155 GPa. Each 1% of volume changes a by 0.24%, b by 0.41% and c by 0.45%, and the angles too.", "The r²SCAN+U gap changes by −15 meV when squeezed and by +15 meV when stretched, so dE/d ln V is 1.48 eV and dE/dP is −9.5 meV per GPa.", "The least direct gap changes by −27 meV when squeezed and by +28 meV when stretched, so its dE/d ln V is 2.75 eV and its dE/dP is −17.7 meV per GPa.", "The integral of the spin density's size, which is 0.85 μB per atom, changes by −0.21% when squeezed and by +0.21% when stretched, so d ln m/d ln V is 0.21. The net moment doesn't change.", "The remaining notes are on the crystal's structure and ground state.", "Started from a learned potential's guess instead, DFT relaxes the crystal into another form, with space group C2/c and 9.15 Å³ per atom, which is 12 meV per atom lower.", "The crystal lies 12 meV per atom above another structure of this formula, one from the Materials Project in space group C2/c."]}, "run_times": {"this_property": ["r²SCAN+U relaxation in a fixed cell, 11 runs (20 atoms, 224 k-points, spin-polarised): from 19 s (1 step) to 2.2 min (6 steps) on 16 vCPUs, summing to 12 min.", "r²SCAN+U single point with band energies, 3 runs (20 atoms, 224 k-points, spin-polarised): from 19 s (bands at 111 k-points) to 59 s (bands at 108 k-points) on 16 vCPUs, summing to 1.7 min.", "Together these used 3.8 vCPU-hours."]}}